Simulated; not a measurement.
{"formula": "Pt7Cu2", "space_group": "P-31m", "property": "orbital make-up of the electronic states", "method": {"name": "r²SCAN, with Löwdin's projections of the states", "program": "our DFT code", "known_error": "In our tests on 61 crystals, our DFT code and VASP agreed within 0.05 eV on a centre and 1 point on a share nine times in ten, but another choice of orbitals often changes a share by 10 to 60% of itself, and typically moves a centre by 0.1 eV, or by 0.3 for an early metal's d and 0.7 for a metal's p."}, "notes": ["Our DFT code projects the states on free atoms' orbitals, made orthogonal by Löwdin's method, and our own script averages over energy, so counts and shares are approximate.", "A shell's centre is the mean energy of the middle 80% of its filled states, over all its element's atoms, and its marks are the means around their 10% and 90% points. Its count includes its share of the bonds, so a formally empty shell has one too.", "Energies are from the Fermi level, and states are counted down to −12 eV. A shell may have gaps between its marks, so its centre is a mean and needn't be a level. Weight in a distant band can pull a mark far out, and the centre too.", "Densities of states are of both spins, and are converged to about 5%, except beside narrow peaks and in dips. Those at the Fermi level are averaged over about 0.1 eV, so beside a steep edge they take in its tail.", "The rest of the states lies in shells that aren't named, such as most elements' outer s, or in no orbital, as between the atoms. Most metals' empty p shells aren't projected on, so their neighbours' counts and shares take in part of that weight.", "These states are calculated without spin–orbit coupling, which would split Pt 5d."], "values": {"filled_shells": {"Pt 5d": {"electrons_per_atom": 9.0, "centre_eV": -3.36, "lower_mark_eV": -6.1, "upper_mark_eV": -0.6}, "Cu 3d": {"electrons_per_atom": 9.8, "centre_eV": -2.1, "lower_mark_eV": -3.9, "upper_mark_eV": -0.7}}, "states_at_the_fermi_level_per_eV_per_atom": 0.91, "mean_states_per_eV_per_atom_in_ranges_from_the_fermi_level": {"−1.5 to 0 eV": 1.5, "−0.3 to 0 eV": 1.22, "0 to 0.3 eV": 0.76, "0 to 1.5 eV": 0.45}, "shares_at_the_fermi_level_percent": {"Pt 5d": 83, "Cu 3d": 9, "the rest": 8}, "states_at_the_fermi_level_per_eV_per_atom_of_its_element": {"Pt 5d": 0.97, "Cu 3d": 0.38}}, "structure": {"cell": {"a": 4.737, "c": 6.75}, "sites": [["Pt", "1a", 0, 0, 0], ["Pt", "6k", 0.3351, 0, 0.3236], ["Cu", "2c", "1/3", "2/3", 0]], "relaxed_in": "r²SCAN", "starting_structure": "a calculated one from the Alexandria database"}, "ground_state": {"method": "r²SCAN", "program": "our DFT code", "energy_above_hull_meV_per_atom": 25, "magnetic_order": "none"}, "notes_on_the_results": {"notes": ["Within 1.5 eV of the Fermi level the density of states, per eV and atom and averaged over about 0.1 eV, is highest (1.78) at −0.45 eV. Within 1.5 eV of the Fermi level it is lowest (0.26) at +1.20 eV."]}, "run_times": {"this_property": ["Our DFT code, r²SCAN single point with density of states (9 atoms, 486 k-points, 2,560-point k-mesh for the density of states): 18 s on 16 vCPUs (AMD EPYC)."]}}